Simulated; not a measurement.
{"formula": "Na2S2O3", "space_group": "P2_1/c", "property": "elastic stiffness", "method": {"name": "r²SCAN, from the stresses under strains of about 1% with the atoms relaxed, at 0 K", "program": "dft", "known_error": "In our tests of r²SCAN on semiconductors and insulators without moments, the bulk modulus was typically 6% from the measured one (167 crystals), and the shear modulus 4%, mostly too high (57)."}, "notes": ["The constants are the independent ones, in Voigt's notation, with x along a and y in the plane of a and b.", "The first three moduli are a polycrystal's, as Hill's means of Reuss's and Voigt's bounds, and they give the sound speeds and the Debye temperature. The hydrostatic bulk modulus is a single crystal's, in the limit of zero pressure. The minimum conductivity is Cahill's estimate of what vibrations alone would carry in the same solid fully disordered, at high temperature, and isn't the crystal's.", "An elastically stable crystal can still have unstable vibrations.", "The remaining notes are on the crystal's structure and ground state.", "The gap in r²SCAN is typically 20 to 30% too narrow, by our tests."], "structure": {"cell": {"a": 8.48, "b": 8.077, "c": 6.4, "beta": 96.81}, "sites": [["Na", "4e", 0.0464, 0.1967, 0.1236], ["Na", "4e", 0.4177, 0.6261, 0.7046], ["S", "4e", 0.2331, 0.5479, 0.2044], ["S", "4e", 0.2883, 0.1047, 0.4753], ["O", "4e", 0.1182, 0.0372, 0.824], ["O", "4e", 0.1634, 0.7041, 0.1163], ["O", "4e", 0.3834, 0.5857, 0.3394]], "relaxed_in": "r²SCAN", "starting_structure": "a measured one from the Crystallography Open Database"}, "values": {"bulk_modulus_GPa": 30.0, "shear_modulus_GPa": 15.6, "young_modulus_GPa": 39.9, "poisson_ratio": 0.28, "elastically_stable": true, "elastic_constants_GPa": {"C11": 52.0, "C12": 23.1, "C13": 16.7, "C22": 49.0, "C23": 20.7, "C33": 50.8, "C44": 15.4, "C55": 14.1, "C66": 19.9, "C15": 5.1, "C25": 0.7, "C35": 2.6, "C46": 2.4}, "density_g_per_cm3": 2.41, "hydrostatic_bulk_modulus_GPa": 29.6, "bulk_modulus_bounds_GPa": [29.6, 30.3], "shear_modulus_bounds_GPa": [15.3, 16.0], "universal_anisotropy_index": 0.25, "bulk_over_shear_modulus": 1.92, "young_moduli_along_x_y_z_GPa": [38.6, 34.6, 40.7], "linear_compressibilities_along_x_y_z_per_TPa": [11.6, 9.88, 12.2], "longitudinal_sound_speed_km_per_s": 4.59, "transverse_sound_speed_km_per_s": 2.54, "mean_sound_speed_km_per_s": 2.83, "debye_temperature_K": 338, "minimum_lattice_thermal_conductivity_W_per_m_K": 0.86}, "measured": ["Measured: density 2.345 g/cm³."], "ground_state": {"method": "r²SCAN", "program": "dft", "energy_above_hull_meV_per_atom": 44, "magnetic_order": "none"}, "run_times": {"this_property": ["r²SCAN relaxation in a fixed cell for the elastic constants, 9 runs (28 atoms, 54 k-points): from 19 s (7 steps) to 70 s (6 steps) on 16 vCPUs (Intel Xeon), summing to 6.4 min."]}}